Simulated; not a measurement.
{"guest": "I", "face": "Cu(111)", "about": "I in place of Cu, from the face inwards. That bears on whether it gathers at the face of a growing film of Cu, or is buried in it.", "method": "Plane-wave PAW DFT in VASP 6.6.1, with its usual datasets at 450 eV. rev-vdW-DF2 made the structures, from the proposals of the learned potential PET-MAD. RPBE, BEEF-vdW and r²SCAN+rVV10 are single points on those, with all lengths scaled to each one's own lattice. The face is an ideal one, in a small cell with no other defect, and energies are electronic unless they say otherwise. The slab is Cu54, 10.4 Å thick with its lowest 18 atoms held, in a cell of 0.51 nm² by 23.9 Å. Its k-mesh is 3×3 for structures and 7×7 for energies, which are extrapolated from a Gaussian smearing of 0.2 eV, and have a dipole correction. The slab's runs have no spin, and each state was tested for a magnet from one start in rev-vdW-DF2. Against rev-vdW-DF2's, lengths are +2.0% in RPBE, +1.6% in BEEF-vdW, -1.0% in r²SCAN+rVV10. The guest is counted from HI less ½ H2, in the gas, and the atom that it replaces from solid Cu.", "search": "One Cu atom was replaced in each of 3 of its planes. At each site, PET-MAD relaxed 32 starts up to 1.5 Å off the site, and DFT the lowest one or two that stayed within 2.4 Å of it and left the other atoms on theirs. Any structure in which whole planes of the film had slid was set aside, even if lower, since these values are for the unfaulted film. The guest may be lower between the atoms, on top of the face, or where a neighbour has filled the site, none of which is sought here, and nor is any barrier.", "known_errors": ["Our check against measurements, mostly quoted ones, had only lone atoms in pure metals, with no halogen and only two on a lattice site. It added the interstitials' zero-point energies. For the deepest H's energy against the enthalpy of solution in the bulk, in 14 cases (H), rev-vdW-DF2 was off by a mean 0.11 eV (24% of their mean size), and by 21% in the changes between them, which met our mark. The first figure is 42% in RPBE, 52% in BEEF-vdW and 23% in r²SCAN+rVV10. For the face's state against the deepest, beside the enthalpy of segregation, in 15 cases (C, S, Si and H), rev-vdW-DF2 was off by a mean 0.29 eV (23% of their mean size), and by 56% in the changes between them, which missed our mark. The first figure is 25% in RPBE, 25% in BEEF-vdW and 30% in r²SCAN+rVV10. Those on a lattice site were off by 0.70 eV (50%) and 0.75 eV (79%), against measurements that we had marked beforehand as weak.", "In random samples, the differences between a case's states and tops moved by a mean 0.01 eV (1% of their mean size) and at most 0.10 eV, in 174 cases, with two more k-points each way in rev-vdW-DF2. Lone atoms' formation energies then moved by a mean 0.01 eV (1% of their mean size) and at most 0.14 eV, in 171 cases. The Bader charges' grid wasn't tested.", "Our DFT code, a second code with its own datasets, differed on the energies between states and tops by a mean 0.02 eV (1% of their mean size) and at most 0.14 eV, in 122 cases, and in r²SCAN+rVV10 by a mean 0.02 eV (1% of their mean size) and at most 0.15 eV, in 122 cases. It didn't repeat the formation energies.", "On lattice sites, a larger slab moved those differences in rev-vdW-DF2 by a mean 0.11 eV (13% of their mean size) and at most 0.53 eV, in 18 cases, and the formation energies by a mean 0.09 eV (5% of their mean size) and at most 0.59 eV, in 20 cases.", "Between the atoms, a larger slab moved those differences in rev-vdW-DF2 by a mean 0.08 eV (4% of their mean size) and at most 0.37 eV, in 9 cases, and the formation energies by a mean 0.05 eV (4% of their mean size) and at most 0.20 eV, in 9 cases.", "With three times the starts, on the same potential, 1 of 119 states and 1 of 15 tops were new or over 0.05 eV lower."], "sites": [{"site_under_the_outermost_atoms_Å": 0.0, "the_guest_lies": "beside or over the vacancy, rather than in it", "formation_energy_eV": {"rev-vdW-DF2": -1.21, "RPBE": -0.63, "BEEF-vdW": -1.0, "r²SCAN+rVV10": -1.31, "range": "0.68 eV, 66% of their mean size", "signs": "agree"}, "energy_over_that_at_4.1_Å_eV": {"rev-vdW-DF2": -3.62, "RPBE": -3.49, "BEEF-vdW": -3.47, "r²SCAN+rVV10": -4.21, "range": "0.74 eV, 20% of their mean size", "signs": "agree"}, "in_rev-vdW-DF2": {"move_off_the_site_Å": 1.55, "height_over_the_clean_face's_outermost_atoms_Å": 1.55, "nearest_neighbours_Å": {"Cu": [2.97, 2.97, 2.97, 2.98, 2.98, 2.99]}, "bader_charge_e": -0.28, "largest_move_of_a_film_atom_Å": 0.04, "it_and_its_neighbours_Å": "I 0.00 0.00 1.55; Cu 2.54 0.00 0.02; Cu 1.26 -2.21 0.02; Cu 1.26 2.21 0.02; Cu -1.29 -2.20 0.02; Cu -1.29 2.21 0.02; Cu -2.56 0.00 0.02"}}, {"site_under_the_outermost_atoms_Å": 2.1, "the_guest_lies": "in the site", "formation_energy_eV": {"rev-vdW-DF2": 2.24, "RPBE": 2.71, "BEEF-vdW": 2.3, "r²SCAN+rVV10": 2.75, "range": "0.51 eV, 20% of their mean size", "signs": "agree"}, "energy_over_that_at_4.1_Å_eV": {"rev-vdW-DF2": -0.17, "RPBE": -0.15, "BEEF-vdW": -0.18, "r²SCAN+rVV10": -0.14, "range": "0.04 eV, 25% of their mean size", "signs": "agree"}, "in_rev-vdW-DF2": {"move_off_the_site_Å": 0.2, "height_over_the_clean_face's_outermost_atoms_Å": -1.86, "nearest_neighbours_Å": {"Cu": [2.63, 2.63, 2.63, 2.63, 2.63, 2.63, 2.77, 2.77, 2.77, 2.79, 2.79, 2.79]}, "bader_charge_e": -0.09, "largest_move_of_a_film_atom_Å": 0.46, "it_and_its_neighbours_Å": "I 0.00 0.00 -1.86; Cu 1.32 -2.27 -2.00; Cu -1.32 -2.27 -2.00; Cu 2.63 0.00 -2.00; Cu 1.31 2.28 -2.00; Cu -1.31 2.28 -2.00; Cu -2.63 0.00 -2.00; Cu 0.00 1.53 0.45; Cu -1.33 -0.77 0.45; Cu 1.33 -0.77 0.45; Cu 0.00 -1.51 -4.21; Cu 1.31 0.76 -4.21; Cu -1.31 0.76 -4.21"}}, {"site_under_the_outermost_atoms_Å": 4.1, "the_guest_lies": "in the site", "formation_energy_eV": {"rev-vdW-DF2": 2.41, "RPBE": 2.86, "BEEF-vdW": 2.47, "r²SCAN+rVV10": 2.9, "range": "0.49 eV, 18% of their mean size", "signs": "agree"}, "in_rev-vdW-DF2": {"move_off_the_site_Å": 0.08, "height_over_the_clean_face's_outermost_atoms_Å": -4.06, "nearest_neighbours_Å": {"Cu": [2.63, 2.63, 2.63, 2.64, 2.64, 2.64, 2.71, 2.71, 2.71, 2.72, 2.72, 2.72]}, "bader_charge_e": -0.09, "largest_move_of_a_film_atom_Å": 0.25, "it_and_its_neighbours_Å": "I 0.00 0.00 -4.06; Cu 2.63 0.00 -4.07; Cu -1.32 -2.28 -4.07; Cu 1.32 -2.28 -4.07; Cu -1.32 2.28 -4.07; Cu 1.32 2.28 -4.07; Cu -2.64 0.00 -4.07; Cu 1.33 0.77 -6.30; Cu -1.33 0.77 -6.30; Cu 0.00 -1.53 -6.29; Cu 0.00 1.54 -1.82; Cu 1.33 -0.77 -1.82; Cu -1.33 -0.77 -1.82"}}], "doubts": ["Some of these results are doubtful; see the notes after them."], "notes_on_the_results": {"doubts": ["The state at 2.1 Å isn't the lowest that was found. A structure with one of the film's atoms moved by over 1.5 Å lies 1.76 eV lower, in rev-vdW-DF2 on the structures' mesh, and such structures weren't sought for themselves."]}, "run_times": ["rev-vdW-DF2 single points on a crystal at several volumes in VASP (1 atoms): 406 s on 16 vCPUs (AMD EPYC).", "RPBE single points on a crystal at several volumes in VASP (1 atoms): 24 s on 16 vCPUs (AMD EPYC).", "BEEF-vdW single points on a crystal at several volumes in VASP (1 atoms): 333 s on 16 vCPUs (AMD EPYC).", "r²SCAN+rVV10 single points on a crystal at several volumes in VASP (1 atoms): 81 s on 16 vCPUs (AMD EPYC).", "a search with the learned potential PET-MAD, 4 runs (54 atoms): 42 to 65 s each on 16 vCPUs (Intel Xeon).", "rev-vdW-DF2 relaxation of a slab in VASP, with the learned potential PET-MAD choosing the steps, 6 runs (54 atoms): 520 to 1,419 s each on 16 vCPUs (AMD EPYC, Intel Xeon).", "rev-vdW-DF2 single point on a slab in VASP, with Bader's charges by critic2, 4 runs (54 atoms): 702 to 1,133 s each on 16 vCPUs (AMD EPYC, Intel Xeon).", "RPBE, BEEF-vdW and r²SCAN+rVV10 single points on a slab in VASP, 4 runs (54 atoms): 5,180 to 8,191 s each on 16 vCPUs (AMD EPYC).", "rev-vdW-DF2 test for spin in VASP, 4 runs (54 atoms): 940 to 1,208 s each on 16 vCPUs (AMD EPYC).", "rev-vdW-DF2 relaxation of a molecule, and its single points in four functionals, in VASP, 2 runs (2 atoms): 132 to 291 s each on 16 vCPUs (AMD EPYC, Intel Xeon)."]}